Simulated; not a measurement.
{"formula": "Cs3RuOF5", "space_group": "I4mm", "property": "magnetic ground state among collinear orders", "method": {"name": "r²SCAN", "program": "dft", "known_error": "On insulators without a U in our tests, it told rightly whether a magnet has a net moment or is an antiferromagnet in 124 of 135, missed measured ordered moments by 0.4 μB on average, and gave an order to 9 of 22 that really have none. Its competing phases and elements may have used any of our builds. Put on one zero, their energies agreed within 0.13 meV per atom in nine of ten, but about one magnetic run in fifty ended in another state."}, "notes": ["The moments are spins alone, and a site's is that within a sphere whose radius is about 0.4 of its atom's shortest bond. That holds only a third to three quarters of a 4d or 5d ion's spin.", "A label such as F1 counts that element's sites, in the structure's order."], "caution": "Some of these results are doubtful; see the notes after them.", "structure": {"cell": {"a": 6.755, "c": 9.461}, "sites": [["Cs", "2a", 0, 0, 0], ["Cs", "4b", 0, 0.5, 0.2482], ["Ru", "2a", 0, 0, 0.4879], ["O", "2a", 0, 0, 0.3006], ["F", "2a", 0, 0, 0.7042], ["F", "8c", 0.2089, 0.2089, 0.4999]], "relaxed_in": "r²SCAN", "starting_structure": "a calculated one from the Open Quantum Materials Database"}, "values": {"magnetic_order": "antiferromagnetic", "kind_of_order_is_decided_in_this_method": true, "net_moment_μB_per_formula_unit": 0.0, "site_moments_μB": {"Ru": [0.9, -0.9], "O": [0.42, -0.42], "F1": [0.04, -0.04]}, "list_of_orders": [{"order": "the ground state's order (spins opposed in half of the Ru–Ru pairs at 6.72 Å and all at 6.76 Å)", "energy_meV_per_magnetic_atom": -0.9}, {"order": "spins opposed in all of the Ru–Ru pairs at 6.72 Å and none at 6.76 Å", "energy_meV_per_magnetic_atom": -0.7}, {"order": "spins opposed in half of the Ru–Ru pairs at 6.72 Å and half at 6.76 Å", "energy_meV_per_magnetic_atom": -0.7}, {"order": "parallel spins", "energy_meV_per_magnetic_atom": 0}]}, "ground_state": {"method": "r²SCAN", "program": "dft", "energy_above_hull_meV_per_atom": 22}, "notes_on_the_results": {"notes": ["By their coarse meshes of k-points, the list's energies can be several meV off.", "The lowest orders that were compared lie within 1 meV per magnetic atom of each other, so in this method the crystal would order only below about 10 K, if at all, unless other pairs of spins couple more strongly.", "Spins are opposed in half of the Ru–Ru pairs at 6.72 Å and in all at 6.76 Å. The spins form alternating (110) layers, 4.8 Å apart. With its spins parallel, the net moment is 2.00 μB per formula unit, which counts the spin outside the spheres too.", "This is the lowest state found from five collinear starts. The list's distances and energies, per Ru, are from rougher runs with fewer k-points, on the structure relaxed from parallel spins. With the full k-points, and relaxed only where that promised a gain, this state lies 0.9 meV per Ru below parallel spins. Relaxing this order promised next to no gain, so its structure is the one to which the parallel start relaxed. The list leaves out the state without moments, which lies at +981.", "Without a U, the gap in r²SCAN of a compound with moments on an open d shell can be several times too narrow.", "The ground state leaves out spin–orbit coupling, which is strong on Ru, and can change or remove the moments, and with them the order and any gap."]}}